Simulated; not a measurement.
{"material": "amorphous SiO₂/largely crystalline HfO₂ with an oxide layer of 50% La and 50% Ta", "family": "dipole layers between amorphous silica and largely crystalline hafnia", "design": {"dopant": "La", "codopant": "Ta", "share": 50}, "added_cations_1e14_per_cm2": {"La": 3.63, "Ta": 3.63}, "method": "Learned potentials made this structure. NEP89 quenched the two films, and PET-MAD relaxed them, and then, with every mass set to 25 u, melted the middle of the stack at 5000 K, held it at 3200 K for 4.5 ps, cooled it to 1400 K in 9 ps and then to 100 K, and relaxed it. r²SCAN at 500 eV (PAW, Γ point, dipole correction) then relaxed it for up to 12 steps, towards 0.12 eV/Å. Atoms tagged 0 stayed where the potentials put them, and those tagged 2 moved as one body. The undoped stacks' and crystalline oxides' values were calculated beforehand in the DFT code, with the same PAW files. A threshold shift is the vacuum step of a blank, which is the same stack with a layer of HfO₂, less this stack's.", "check_against_measurements": "This method missed its check: for six elements, differences between mean shifts were 0.32 V off, where 0.25 was allowed and predicting no change gives 0.44. That supports a large change's direction, and not its size. The other quantities are unchecked.", "limits": "There is no silicon channel, gate metal or fixed charge, and the layer was put at the interface by hand. The potentials have no explicit long-range electrostatics. PET-MAD's energies favour large dipoles more than r²SCAN's do, so it probably exaggerates differences between layers. The slab's free faces can set its gap. The melt's height is fixed by an assumed volume for each oxide, which the added thickness mostly repeats.", "note": "This is one small glass. Its step scatters from glass to glass by 0.6 to 1.2 V, depending on the layer, so only the mean of many is a prediction. A state's shares are as the DFT code divides it among the atoms, and another division would give other shares.", "zero_of_the_shifts": "The blank only adds HfO₂ to HfO₂, which should shift nothing, yet its vacuum step lies 0.26 ± 0.05 V from that of the stack with no layer, for an unknown cause. So the zero of these shifts is unsure by about that much, and those from the blank were mostly more negative than the measured ones.", "threshold_shift_of_all_cells_V": {"mean": -0.384, "standard_error": 0.066, "cells": 128, "mean_from_the_stack_with_no_layer": -0.119}, "r2SCAN": {"vacuum_step_hafnia_less_silica_eV": -0.932, "slab_gap_eV": 4.371, "highest_filled_state_shares": {"O": 0.93, "Si": 0.02, "Hf": 0.0, "Ta": 0.0, "La": 0.04}, "lowest_empty_state_shares": {"O": 0.37, "Si": 0.01, "Hf": 0.28, "Ta": 0.32, "La": 0.03}, "threshold_shift_V": -0.486, "largest_force_left_eV_per_angstrom": 0.098, "dopants": {"La": {"effective_coordination_number": 4.65, "oxygen_bond_angstrom": 2.358, "share_of_its_oxygens_on_Si": 0.4, "share_of_its_oxygens_on_Hf": 0.4}, "Ta": {"effective_coordination_number": 5.34, "oxygen_bond_angstrom": 1.959, "share_of_its_oxygens_on_Si": 0.35, "share_of_its_oxygens_on_Hf": 0.4}}, "Si_O_Si_bridges": 42, "oxygens_on_one_Si": 12, "O_O_bonds": 0}, "structure_from_the_learned_potentials": {"cell_angstrom": [10.5, 10.5, 30.0], "elements": "O O O O O O Si O O O O O Si Si O O Si O O Si O O Si Si O O O Si O Si Si O O O O O Si O O O Si O O Si Si Si O Si Si Si Si Si O O Si Si O O O O O Si O O Si O O O O O O O Hf O Hf Hf O Hf Hf Hf O Hf O O O O O O O Hf Hf O Hf Hf O O O O Hf O O O Hf O O O O Hf O O O O O Hf O O O Hf Hf Hf O Hf O O O Hf Hf O O O O O O O O O O Hf Hf O O O Hf O O Ta O O O La O O Ta O O O O La O O Ta Ta O La La O O O", "tags": "110111010000111101000011111101010110011010100010111110011111100110000001211121212222122121212111212211212112111221112111122221221122122221211122111111111111111111111111", "positions_angstrom": [[7.078, 8.892, 14.718], [0.309, 8.925, 11.629], [5.738, 10.232, 6.604], [7.251, 6.885, 13.069], [3.963, 6.494, 15.838], [4.259, 0.831, 11.165], [6.43, 6.566, 7.832], [8.968, 3.038, 11.768], [1.25, 0.537, 7.717], [0.655, 1.933, 5.596], [3.642, 8.702, 7.042], [6.142, 5.999, 9.354], [5.286, 4.581, 12.376], [5.155, 6.824, 10.345], [10.066, 1.334, 9.439], [4.858, 7.732, 13.758], [0.728, 7.141, 8.233], [2.214, 1.865, 9.809], [9.621, 7.134, 5.686], [8.644, 1.46, 8.571], [10.139, 5.967, 7.99], [3.02, 0.403, 5.924], [4.445, 4.999, 15.484], [6.343, 7.437, 14.302], [8.798, 7.331, 10.875], [6.629, 1.704, 11.576], [2.536, 6.16, 13.665], [3.239, 7.608, 13.696], [0.461, 9.756, 5.491], [7.551, 7.862, 11.766], [0.999, 1.764, 8.753], [4.641, 5.839, 11.537], [2.16, 6.698, 7.58], [0.813, 7.184, 9.842], [8.01, 0.732, 14.163], [4.944, 6.432, 7.118], [1.363, 0.512, 6.1], [7.782, 2.554, 9.462], [2.842, 8.338, 12.311], [7.773, 0.113, 8.345], [3.306, 0.593, 9.904], [8.379, 9.39, 6.174], [10.291, 9.682, 18.861], [7.14, 9.61, 7.232], [4.124, 10.233, 6.981], [3.674, 7.267, 7.753], [6.702, 4.274, 11.6], [10.28, 2.947, 6.581], [10.408, 7.418, 11.168], [1.115, 5.4, 13.331], [1.831, 9.472, 11.777], [7.556, 2.939, 11.074], [0.207, 5.227, 14.683], [0.056, 8.493, 7.637], [9.87, 8.713, 6.185], [5.151, 1.699, 12.212], [9.785, 9.255, 14.547], [1.757, 0.218, 12.794], [3.164, 3.954, 15.526], [0.261, 6.415, 12.361], [6.527, 6.888, 15.806], [9.252, 5.818, 6.634], [8.962, 2.128, 7.119], [6.136, 7.985, 10.965], [8.356, 9.686, 13.942], [9.746, 4.379, 5.99], [3.961, 7.389, 9.348], [6.796, 8.162, 7.895], [7.65, 5.815, 7.039], [4.055, 0.388, 8.475], [0.745, 3.134, 7.897], [2.353, 9.847, 10.275], [5.212, 6.55, 22.979], [8.771, 1.559, 20.883], [5.294, 0.385, 19.316], [8.839, 5.511, 18.992], [5.211, 2.666, 24.452], [6.876, 8.118, 20.376], [3.462, 3.962, 24.082], [1.533, 0.216, 18.876], [1.712, 2.666, 24.454], [6.963, 9.213, 24.08], [10.462, 0.183, 22.694], [6.962, 2.712, 22.498], [8.971, 5.498, 16.985], [5.214, 7.918, 24.45], [5.212, 10.358, 24.504], [1.718, 4.151, 20.613], [3.46, 2.711, 22.497], [1.661, 5.697, 19.082], [3.462, 9.212, 24.08], [3.487, 10.002, 19.088], [6.96, 3.962, 24.082], [0.03, 2.945, 20.301], [7.011, 1.661, 18.986], [0.248, 2.011, 14.638], [3.462, 0.184, 22.69], [7.506, 2.84, 15.725], [8.71, 6.548, 22.98], [10.465, 7.963, 22.493], [4.792, 1.776, 16.232], [10.243, 1.641, 18.73], [10.462, 9.21, 24.081], [4.102, 2.022, 18.782], [3.463, 5.435, 22.693], [8.555, 6.798, 20.722], [5.23, 1.607, 20.922], [1.711, 6.548, 22.978], [1.773, 1.575, 20.564], [8.819, 4.054, 20.516], [3.236, 4.35, 18.572], [8.712, 7.917, 24.451], [8.711, 10.359, 24.509], [6.978, 3.092, 20.391], [1.813, 9.342, 17.195], [4.773, 8.795, 17.001], [10.463, 2.71, 22.5], [8.646, 0.347, 19.288], [10.366, 8.278, 20.397], [3.426, 3.058, 20.414], [5.251, 9.378, 20.736], [5.213, 1.299, 22.979], [3.463, 7.961, 22.495], [1.712, 5.108, 24.505], [5.211, 5.108, 24.506], [5.234, 5.507, 18.834], [1.712, 1.298, 22.982], [8.713, 2.667, 24.455], [6.901, 9.593, 18.833], [5.134, 4.161, 20.426], [8.708, 5.108, 24.508], [6.96, 5.434, 22.692], [10.413, 6.908, 18.945], [6.965, 7.963, 22.494], [1.711, 7.916, 24.449], [6.964, 0.186, 22.692], [1.713, 10.358, 24.507], [3.46, 8.346, 20.422], [10.461, 3.962, 24.084], [1.625, 9.333, 20.502], [3.538, 7.08, 18.757], [8.608, 9.355, 20.687], [8.714, 1.3, 22.983], [10.46, 5.434, 22.694], [2.03, 1.696, 17.147], [6.535, 1.375, 15.282], [2.562, 8.447, 14.941], [6.596, 7.122, 18.513], [4.466, 3.187, 12.231], [0.415, 2.203, 12.274], [7.014, 4.566, 18.918], [1.788, 6.837, 20.793], [3.542, 2.83, 17.062], [5.258, 4.93, 14.025], [5.15, 4.519, 16.903], [8.033, 9.279, 12.396], [8.612, 8.464, 17.099], [10.212, 7.181, 16.067], [5.297, 1.182, 13.732], [6.836, 0.05, 16.57], [6.808, 8.551, 16.939], [3.1, 7.905, 16.85], [5.22, 6.799, 20.76], [9.778, 3.479, 16.109], [1.302, 0.135, 15.129], [1.702, 6.515, 17.146], [0.088, 4.337, 18.694], [1.465, 4.064, 12.562]]}, "structure_after_r2SCAN": {"cell_angstrom": [10.5, 10.5, 30.0], "elements": "O O O O O O Si O O O O O Si Si O O Si O O Si O O Si Si O O O Si O Si Si O O O O O Si O O O Si O O Si Si Si O Si Si Si Si Si O O Si Si O O O O O Si O O Si O O O O O O O Hf O Hf Hf O Hf Hf Hf O Hf O O O O O O O Hf Hf O Hf Hf O O O O Hf O O O Hf O O O O Hf O O O O O Hf O O O Hf Hf Hf O Hf O O O Hf Hf O O O O O O O O O O Hf Hf O O O Hf O O Ta O O O La O O Ta O O O O La O O Ta Ta O La La O O O", "tags": "110111010000111101000011111101010110011010100010111110011111100110000001211121212222122121212111212211212112111221112111122221221122122221211122111111111111111111111111", "positions_angstrom": [[7.022, 8.807, 14.608], [0.264, 8.914, 11.569], [5.738, 10.232, 6.604], [7.254, 6.812, 12.965], [3.904, 6.383, 15.703], [4.233, 0.708, 11.136], [6.43, 6.566, 7.832], [8.907, 2.99, 11.78], [1.25, 0.537, 7.717], [0.655, 1.933, 5.596], [3.642, 8.702, 7.042], [6.142, 5.999, 9.354], [5.229, 4.501, 12.281], [5.133, 6.801, 10.332], [10.067, 1.333, 9.441], [4.832, 7.651, 13.619], [0.728, 7.141, 8.233], [2.215, 1.852, 9.805], [9.621, 7.134, 5.686], [8.644, 1.46, 8.571], [10.139, 5.967, 7.99], [3.02, 0.403, 5.924], [4.376, 4.888, 15.352], [6.308, 7.345, 14.176], [8.773, 7.3, 10.763], [6.595, 1.649, 11.473], [2.51, 6.092, 13.525], [3.214, 7.535, 13.557], [0.461, 9.756, 5.491], [7.54, 7.815, 11.682], [0.999, 1.764, 8.753], [4.593, 5.778, 11.47], [2.16, 6.698, 7.58], [0.826, 7.156, 9.836], [7.976, 0.658, 14.086], [4.944, 6.432, 7.118], [1.363, 0.512, 6.1], [7.786, 2.567, 9.426], [2.817, 8.278, 12.178], [7.773, 0.113, 8.345], [3.274, 0.552, 9.879], [8.379, 9.39, 6.174], [10.189, 9.528, 18.71], [7.14, 9.61, 7.232], [4.124, 10.233, 6.981], [3.674, 7.267, 7.753], [6.654, 4.226, 11.53], [10.28, 2.947, 6.581], [10.368, 7.404, 11.119], [1.073, 5.356, 13.209], [1.801, 9.424, 11.68], [7.523, 2.905, 11.036], [0.203, 5.125, 14.572], [0.056, 8.493, 7.637], [9.87, 8.713, 6.185], [5.13, 1.621, 12.13], [9.728, 9.167, 14.479], [1.768, 0.172, 12.692], [3.108, 3.832, 15.348], [0.178, 6.432, 12.345], [6.474, 6.774, 15.666], [9.252, 5.818, 6.634], [8.962, 2.128, 7.119], [6.102, 7.97, 10.939], [8.31, 9.617, 13.861], [9.746, 4.379, 5.99], [3.961, 7.389, 9.348], [6.796, 8.162, 7.895], [7.65, 5.815, 7.039], [4.055, 0.388, 8.475], [0.745, 3.134, 7.897], [2.289, 9.813, 10.173], [5.102, 6.382, 22.788], [8.666, 1.399, 20.692], [5.171, 0.226, 19.132], [8.713, 5.366, 18.813], [5.101, 2.498, 24.262], [6.769, 7.964, 20.206], [3.352, 3.794, 23.892], [1.413, 0.06, 18.714], [1.602, 2.498, 24.264], [6.853, 9.045, 23.889], [10.352, 0.015, 22.503], [6.852, 2.544, 22.307], [8.87, 5.39, 16.814], [5.104, 7.75, 24.259], [5.102, 10.19, 24.314], [1.594, 4.0, 20.437], [3.35, 2.543, 22.307], [1.543, 5.542, 18.906], [3.352, 9.044, 23.889], [3.362, 9.855, 18.918], [6.85, 3.794, 23.892], [-0.089, 2.791, 20.107], [6.894, 1.506, 18.812], [0.19, 1.912, 14.469], [3.352, 0.016, 22.5], [7.422, 2.741, 15.661], [8.6, 6.38, 22.79], [10.355, 7.794, 22.303], [4.699, 1.618, 16.103], [10.123, 1.489, 18.532], [10.352, 9.042, 23.89], [3.994, 1.881, 18.609], [3.353, 5.267, 22.502], [8.457, 6.642, 20.544], [5.114, 1.442, 20.735], [1.601, 6.38, 22.787], [1.66, 1.422, 20.38], [8.713, 3.898, 20.326], [3.124, 4.207, 18.406], [8.602, 7.749, 24.26], [8.601, 10.191, 24.318], [6.863, 2.929, 20.207], [1.689, 9.189, 17.035], [4.706, 8.671, 16.896], [10.353, 2.542, 22.31], [8.532, 0.182, 19.105], [10.251, 8.121, 20.216], [3.308, 2.906, 20.24], [5.134, 9.22, 20.553], [5.103, 1.131, 22.789], [3.353, 7.793, 22.305], [1.602, 4.94, 24.315], [5.101, 4.94, 24.316], [5.132, 5.362, 18.701], [1.602, 1.13, 22.791], [8.603, 2.499, 24.264], [6.784, 9.437, 18.687], [5.016, 4.001, 20.265], [8.598, 4.94, 24.318], [6.85, 5.266, 22.502], [10.305, 6.756, 18.755], [6.855, 7.795, 22.304], [1.601, 7.748, 24.258], [6.854, 0.018, 22.501], [1.603, 10.189, 24.317], [3.343, 8.206, 20.249], [10.351, 3.794, 23.893], [1.51, 9.185, 20.336], [3.456, 6.946, 18.593], [8.496, 9.201, 20.512], [8.604, 1.131, 22.792], [10.35, 5.266, 22.504], [1.922, 1.584, 16.971], [6.482, 1.273, 15.202], [2.546, 8.372, 14.805], [6.53, 6.954, 18.361], [4.426, 3.101, 12.12], [0.397, 2.168, 12.152], [6.898, 4.405, 18.756], [1.679, 6.685, 20.606], [3.449, 2.703, 16.897], [5.22, 4.836, 13.917], [5.063, 4.385, 16.763], [8.029, 9.225, 12.308], [8.527, 8.342, 17.015], [10.138, 7.094, 15.961], [5.277, 1.09, 13.636], [6.789, -0.067, 16.476], [6.728, 8.432, 16.804], [3.03, 7.784, 16.71], [5.123, 6.632, 20.586], [9.714, 3.38, 15.942], [1.249, 0.041, 15.004], [1.639, 6.393, 16.989], [-0.022, 4.186, 18.498], [1.401, 4.073, 12.348]]}, "run_times": ["melt and quench of 2 cells with the learned potential PET-MAD, 64 runs (168 atoms): 2,310 to 6,753 s each on 4 vCPUs (AMD EPYC, Intel Xeon).", "r²SCAN relaxation, 128 runs (168 atoms): 128 to 709 s each on 16 vCPUs (AMD EPYC, Intel Xeon).", "HSE06 single point, 4 runs (168 atoms): 451 to 754 s each on 16 vCPUs (AMD EPYC)."]}